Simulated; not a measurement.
{"formula": "Zr2TiS6", "space_group": "C2/m", "property": "Bader charges", "method": {"name": "r²SCAN+rVV10, with Bader's analysis of the density", "program": "our DFT code", "known_error": "In our tests on over 100 crystals, our DFT code's and VASP's mean charges of an element differed by 0.01 e in the median, and by about 0.3 e at most, in perchlorates, where our DFT code's match a calculation with all the electrons."}, "notes": ["Sites are numbered by element in the order of the structure's list, and are given only where an element's atoms differ by 0.05 e or more.", "A Bader charge is not an oxidation state: in a salt it's usually smaller, and in an alloy it also counts how the atoms share the space.", "Our own script averages the atoms' charges, and gives any maximum of the density on a bond between two like atoms of a non-metal or metalloid to those atoms."], "caution": "The crystal's structure or ground state is in some doubt; see the notes after the results.", "structure": {"cell": {"a": 13.212, "b": 3.594, "c": 8.53, "beta": 105.11}, "sites": [["Zr", "4i", 0.3338, 0, 0.6734], ["Ti", "2a", 0, 0, 0], ["S", "4i", 0.0252, 0, 0.2927], ["S", "4i", 0.3074, 0, 0.3625], ["S", "4i", 0.3699, 0, 0.9804]], "relaxed_in": "r²SCAN+rVV10", "starting_structure": "a calculated one from the Alexandria database"}, "values": {"mean_charges_e": {"Zr": 2.17, "Ti": 1.88, "S": -1.04}, "charges_of_unlike_sites_e": {"S1": -1.03, "S2": -1.09, "S3": -1.0}, "mean_basin_volumes_Å3": {"Zr": 12.2, "Ti": 8.9, "S": 27.0}}, "ground_state": {"method": "r²SCAN+rVV10", "program": "our DFT code", "energy_above_hull_meV_per_atom": 19, "magnetic_order": "none"}, "notes_on_the_results": {"notes": ["The remaining notes are on the crystal's structure and ground state.", "At its size, the gap in r²SCAN+rVV10 is typically 20 to 40% too narrow, by our tests, and can be under half the real one."]}, "run_times": {"this_property": ["Our DFT code, r²SCAN+rVV10 single point with Bader charges (9 atoms, 225 k-points): 10 s on 16 vCPUs (AMD EPYC)."]}}